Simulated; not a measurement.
{"formula": "NaBeH3", "space_group": "P2_1/c", "property": "refractive index and optical absorption", "method": {"name": "r²SCAN by independent particles, moved to HSE06's gap, without excitons, local fields, phonons or spin–orbit coupling", "program": "dft", "known_error": "In our tests on 54 crystals with direct gaps over 1.2 eV, it missed the refractive index measured below the gap by 3% on average, while Abbe numbers were about a quarter too high, and absorption near the edge was often only half the measured."}, "notes": ["The remaining notes are on the crystal's structure and ground state.", "The gap in r²SCAN is typically 20 to 30% too narrow, by our tests."], "values": {"refractive_index_at_long_wavelengths": 1.62, "electronic_permittivity": 2.61, "refractive_index_at_589_nm": 1.64, "refractive_index_at_589_nm_by_polarisation": {"at 35° from c": 1.62, "at 12° from a": 1.64, "along b": 1.67}, "birefringence_at_long_wavelengths": 0.047, "birefringence_at_589_nm": 0.054, "abbe_number": 31, "onset_of_direct_absorption_at_1_per_μm_eV": 6.04, "onset_above_band_gap_eV": 0.15, "onset_of_direct_absorption_at_10_per_μm_eV": 6.15, "direct_absorption_at_589_nm_per_μm": 0, "efficiency_of_an_ideal_solar_cell_0.5_μm_thick_by_direct_absorption_percent": 0.0}, "structure": {"cell": {"a": 5.873, "b": 4.097, "c": 9.75, "beta": 113.81}, "sites": [["Na", "4e", 0.2357, 0.2348, 0.2139], ["Be", "4e", 0.35, 0.6442, 0.9923], ["H", "4e", 0.167, 0.7291, 0.8518], ["H", "4e", 0.3228, 0.7263, 0.1255], ["H", "4e", 0.3953, 0.2137, 0.4946]], "relaxed_in": "r²SCAN", "starting_structure": "a calculated one from the Alexandria database"}, "ground_state": {"method": "r²SCAN", "program": "dft", "energy_above_hull_meV_per_atom": 12, "magnetic_order": "none"}, "notes_on_the_results": {"notes": ["Every transition is moved up by 0.63 eV, which makes the least direct gap 5.95 eV, as in HSE06. The band gap in HSE06 is 5.89 eV, and without phonons nothing is absorbed between the two.", "The transition across r²SCAN's least direct gap, at Γ, is weak: its Kane energy 2|p|²/m is 0.13 eV, as a mean over polarisations. The first transition at that point whose mean Kane energy is 1 eV or more lies 0.19 eV higher.", "Some polarisation reaches 1 per μm at 6.03 eV, and at 6.24 eV all of them do, a spread of 0.22 eV. The first polarisation lies along b and the last at 20° from c, 90° apart.", "Up to 13 eV, the mean ε₂, smoothed by 0.1 eV, has a peak of 7.4 at 8.3 eV.", "The onsets share the error of HSE06's gap. In our tests on crystals other than halides to which it gave 4 to 6 eV, HSE06 missed 14 measured band gaps by 0.4 eV on average, nearly always too narrow, and 28 edges of absorption by as much, either way.", "The remaining notes are on the crystal's structure and ground state.", "The crystal lies 12 meV per atom above another structure of this formula, one from our own calculations in space group P2_12_12_1."]}, "run_times": {"this_property": ["HSE06 single point with band energies (20 atoms, 30 k-points, bands at 7 k-points): 9 s on 16 vCPUs (AMD EPYC).", "r²SCAN single point with independent-particle optics (20 atoms, 80 k-points, 79 bands, k·p interpolation between the k-points): 35 s on 4 vCPUs (AMD EPYC).", "r²SCAN single point with independent-particle optics (20 atoms, 80 k-points, 1 k-point for the optics, 35 empty bands): 10 s on 4 vCPUs (AMD EPYC).", "Together these used 5.4 vCPU-minutes."]}}